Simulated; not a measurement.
{"material": "amorphous Si₆₃Ba₂₀B₁₇ oxide", "family": "silicate glasses and oxynitrides", "design": {"base": "Si", "second": "Ba", "second_percent": 20, "third": "B", "third_percent": 17, "fourth": null, "fourth_percent": 0, "nitrogen": 0}, "nominal_atomic_percent": {"B": 6.26, "Ba": 7.37, "O": 63.17, "Si": 23.2}, "method": "The learned potential PET-MAD-S 1.6 cooled 6 melts of about 99 atoms (starting temperature 4100 to 4400 K) at 110 to 120 K/ps, with its pressure corrected to DFT's, to 45% of their starting temperature, and then to 300 K in a few ps. r²SCAN+rVV10 then relaxed each glass's atoms and volume at 0 K. Springs kept the hot anions from pairing. So fast a quench leaves more disorder than a real glass has, and the composition may really crystallise or unmix. VASP then calculated the cells in r²SCAN+rVV10 at one k-point, without spin. A learned potential proposes how the ions follow a strain or a field, and directions in which it slides are pinned. That can leave one cell's modulus a fifth too high. The moduli are Voigt's averages, an upper bound. Neighbours are counted within 1.32 times the cation's usual distance to its three nearest anions, and their means are over the cations. The mean bond length averages each kind of bond's median. The formation energy is from the elements' crystals and molecules, with no correction. The electrons' responses are plain r²SCAN's. The spectrum is of independent electrons on a finer mesh, with the empty bands raised by HSE06's shift. Tauc's line is fitted where α is 30,000 to 200,000 per cm, and no gap is given where it ends well below the cells' lowest transitions. The index is at 633 nm, from ε∞ in a finite field, with that spectrum's dispersion.", "check_against_measurements": {"summary": "Against measurements on dense films and bulk glasses of oxides and oxynitrides, this method's mean error, and its root-mean-square error in a change, were: density 1% low and 5% (45 cases); Young's modulus 18% low and 21% (29 cases); index 1% high and 3% (34 cases); dielectric constant κ 3% low and 37% (76 cases); Tauc gap 13% low and 23% (31 cases, and 1 with no value). Over amorphous materials of all sorts, they were 1% high and 2% for 50 bond lengths, and 1% high and 13% for 53 coordination numbers. No formation energy or thermal conductivity was compared.", "properties": {"density": {"bar": "met", "least_change_taken_as_resolved": "12%"}, "Young's modulus": {"bar": "missed, with an error in a change of 21% (23% among films), against a bar of 11% and 64% for predicting no change", "least_change_taken_as_resolved": "26%"}, "refractive index": {"bar": "missed, with an error in a change of 4.1% among films, against a bar of 3.5% and 19% for predicting no change", "least_change_taken_as_resolved": "7%"}, "dielectric constant κ": {"bar": "missed, with an error in a change of 37% (45% among films), against a bar of 15% and 90% for predicting no change", "least_change_taken_as_resolved": "57%"}, "Tauc gap": {"bar": "missed, with an error in a change of 23%, against a bar of 9% and 39% for predicting no change", "least_change_taken_as_resolved": "26%"}, "mean bond length": {"bar": "missed, with an error in a change of 2.7% among films, against a bar of 2% and 22% for predicting no change", "least_change_taken_as_resolved": "4%"}, "mean coordination number": {"bar": "missed, with an error in a change of 13% (15% among films), against a bar of 10% and 69% for predicting no change", "least_change_taken_as_resolved": "17%"}}}, "density_g_per_cm3": {"mean": 3.105, "standard_error": 0.026, "cells": 6}, "youngs_modulus_gpa": {"mean": 49.223, "standard_error": 3.317, "cells": 6}, "refractive_index": {"mean": 1.567, "standard_error": 0.005, "cells": 4}, "static_dielectric_constant": {"mean": 6.517, "standard_error": 0.216, "cells": 4}, "tauc_gap_ev": {"mean": 6.484, "standard_error": 0.103, "cells": 4}, "mean_coordination": {"mean": 4.532, "standard_error": 0.042, "cells": 6}, "mean_bond_length_angstrom": {"mean": 1.989, "standard_error": 0.015, "cells": 6}, "formation_energy_ev_per_atom": {"mean": -2.989, "standard_error": 0.008, "cells": 6}, "neighbours": {"B": {"O": {"number": 3.056, "median_distance_angstrom": 1.373}}, "Ba": {"O": {"number": 7.318, "median_distance_angstrom": 2.823}}, "O": {"B": {"number": 0.294, "median_distance_angstrom": 1.373}, "Ba": {"number": 0.861, "median_distance_angstrom": 2.823}, "Si": {"number": 1.487, "median_distance_angstrom": 1.628}}, "Si": {"O": {"number": 4.029, "median_distance_angstrom": 1.628}}}, "spectrum": {"note": "Near and below the gap it includes the defect states that so fast a quench leaves.", "photon_energy_ev": [5.5, 6.0, 6.5, 7.0, 7.5, 8.0, 8.5, 9.0, 9.5], "epsilon_2": [0.003, 0.013, 0.05, 0.11, 0.225, 0.446, 0.776, 1.16, 1.512]}, "notes_on_the_results": {"remarks": ["HSE06's highest filled and lowest empty levels at Γ, which may be a defect's, lie 5.87, 5.83, 5.31, 5.27 eV apart in the cells. It puts the six levels on each side of the gap 1.09 eV further apart, on average, than r²SCAN does.", "Tauc's line is fitted to the cells' mean r²SCAN spectrum of independent electrons, raised by that much, where α is 30,000 to 200,000 cm⁻¹. α first reaches 10,000 cm⁻¹ at 6.55 eV and 100,000 cm⁻¹ at 8.05 eV.", "The cells' own indices are 1.563, 1.582, 1.565, 1.561, and those cells' mean density is 3.101 g/cm³."]}, "run_times": ["melt and quench on the learned potential PET-MAD-S 1.6 (with VASP's single points, to correct its pressure), 6 runs (98 to 100 atoms): 5,695 to 7,549 s each on 4 vCPUs (AMD EPYC).", "r²SCAN+rVV10 relaxation in VASP, 6 runs (98 to 100 atoms): 329 to 1,218 s each on 16 vCPUs (AMD EPYC).", "r²SCAN response to a field in VASP, 4 runs (98 to 100 atoms): 1,124 to 1,907 s each on 16 vCPUs (AMD EPYC).", "r²SCAN+rVV10 force constants in VASP, 4 runs (98 to 100 atoms): 435 to 753 s each on 16 vCPUs (AMD EPYC).", "r²SCAN+rVV10 elastic constants in VASP, 6 runs (98 to 100 atoms): 749 to 1,090 s each on 16 vCPUs (AMD EPYC).", "HSE06 levels in VASP, 4 runs (98 to 100 atoms): 132 to 220 s each on 16 vCPUs (AMD EPYC, Intel Xeon).", "r²SCAN optical spectrum in VASP, 4 runs (98 to 100 atoms): 333 to 1,014 s each on 16 vCPUs (AMD EPYC, Intel Xeon)."]}